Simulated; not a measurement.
{"formula": "LaRhPd", "space_group": "Imma", "property": "surface energy and work function", "of": {"face": "(1 0 1)", "termination": "half a plane of Pd, with La at 0.57 Å beneath it as cut"}, "method": {"name": "r²SCAN on a slab", "program": "dft"}, "notes": ["The cut leaves half of one plane on each side, and a face that ends in a whole plane can have very different values.", "The cut breaks 19.3 La–Pd (3.21 to 3.22 Å), 15.4 La–Rh (3.19 Å), 11.6 La–La (3.31 to 3.38 Å), 7.7 Rh–Pd (2.73 Å) and 3.9 Pd–Pd (2.71 Å) bonds per nm², for the two new faces together.", "The slab is bare and stoichiometric. A learned potential (PET-OMat) chose its cut and starting positions, from which r²SCAN relaxed it."], "caution": "Some of these results are doubtful; see the notes after them.", "structure": {"cell": {"a": 5.411, "b": 5.498, "c": 7.743}, "sites": [["La", "4e", 0, 0.25, 0.6274], ["Rh", "4a", 0, 0, 0], ["Pd", "4c", 0.25, 0.25, 0.25]], "relaxed_in": "r²SCAN", "starting_structure": "a calculated one from the Alexandria database", "slab": {"atoms": 48, "thickness_A": 17.7, "surface_cell": {"a": 5.46, "b": 9.5, "gamma": 90.4}}}, "values": {"surface_energy_J_per_m2": null, "work_function_eV": null}, "ground_state": {"method": "r²SCAN", "program": "dft", "energy_above_hull_meV_per_atom": 36, "magnetic_order": "none"}, "notes_on_the_results": {"notes": ["More than 3.5 Å below the face, neighbouring atoms move 0.7 Å against each other as the slab relaxes, so it may no longer be a piece of this crystal. So its figures are unreliable, and none is given as a value."], "on_the_method": {"known_error": "None applies, since it gives no value."}}, "run_times": {"this_property": ["The learned potential PET-OMat, first guess at the structure, which DFT may not use (6 atoms): 5 s on 4 vCPUs (AMD EPYC).", "The learned potential PET-OMat, screening and relaxations of candidate slabs, 4 runs (at most 112 atoms): from 72 s (1 face) to 4.4 min (12 faces) on 16 vCPUs, summing to 8.6 min.", "r²SCAN relaxation in a fixed cell, 7 runs (cell with vacuum): from 36 s (18 atoms, 49 k-points, 6 steps) to 3.0 min (48 atoms, 28 k-points, 12 steps) on 16 vCPUs, summing to 9.6 min.", "r²SCAN single point, 11 runs: from 35 s (24 atoms, 100 k-points, cell with vacuum) to 3.2 min (12 atoms, 900 k-points) on 16 vCPUs, summing to 13 min.", "r²SCAN single point, 3 runs (6 atoms): from 26 s (1,500 k-points) to 53 s (1,700 k-points) on 4 vCPUs (AMD EPYC), summing to 2.1 min.", "Together these used 8.5 vCPU-hours.", "These runs were for 7 cuts of its faces together."]}}